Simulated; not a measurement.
{"formula": "Zr3CuZn3", "space_group": "Imm2", "property": "Bader charges", "method": {"name": "r²SCAN, with Bader's analysis of the density", "program": "our DFT code", "known_error": "In our tests on over 100 crystals, our DFT code's and VASP's mean charges of an element differed by 0.01 e in the median, and by about 0.3 e at most, in perchlorates, where our DFT code's match a calculation with all the electrons."}, "notes": ["Sites are numbered by element in the order of the structure's list, and are given only where an element's atoms differ by 0.05 e or more.", "A Bader charge is not an oxidation state: in a salt it's usually smaller, and in an alloy it also counts how the atoms share the space.", "Our own script averages the atoms' charges, and gives any maximum of the density on a bond between two like atoms of a non-metal or metalloid to those atoms.", "Electrons between the atoms, as in an electride, count as an atom's unless the density has a maximum there."], "caution": "The crystal's structure or ground state is in some doubt; see the notes after the results.", "values": {"mean_charges_e": {"Zr": 1.19, "Cu": -0.89, "Zn": -0.89}, "charges_of_unlike_sites_e": {"Zr1": 1.08, "Zr2": 1.05, "Zr3": 1.45, "Zn1": -1.0, "Zn2": -0.99, "Zn3": -0.69}, "mean_basin_volumes_Å3": {"Zr": 16.9, "Cu": 17.1, "Zn": 18.8}}, "structure": {"cell": {"a": 3.244, "b": 4.208, "c": 18.181}, "sites": [["Zr", "2a", 0, 0, 0], ["Zr", "2a", 0, 0, 0.3955], ["Zr", "2b", 0, 0.5, 0.1922], ["Cu", "2b", 0, 0.5, 0.629], ["Zn", "2a", 0, 0, 0.5564], ["Zn", "2a", 0, 0, 0.836], ["Zn", "2b", 0, 0.5, 0.7616]], "relaxed_in": "r²SCAN", "starting_structure": "a calculated one from the Alexandria database"}, "ground_state": {"method": "r²SCAN", "program": "our DFT code", "energy_above_hull_meV_per_atom": 65, "magnetic_order": "ferromagnetic"}, "notes_on_the_results": {"notes": ["The remaining notes are on the crystal's structure and ground state.", "DFT often gives a metal weak moments that the real one lacks, so this one's may not be real."]}, "run_times": {"this_property": ["Our DFT code, r²SCAN single point with Bader charges (7 atoms, 675 k-points, spin-polarised): 51 s on 16 vCPUs (AMD EPYC)."]}}